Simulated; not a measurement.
{"formula": "CaBiO2Br", "space_group": "P2_1/m", "property": "electric field gradients and quadrupole couplings", "method": {"name": "r²SCAN", "program": "dft", "known_error": "In our tests on 74 crystals, 83 quadrupole couplings of various elements lay typically 10% from the measured ones, and within 25% four times in five, though small ones can be far off."}, "notes": ["The gradients are for atoms at rest. Vzz is the tensor's principal value of largest size. A coupling is the size of eQVzz/h, for the isotope's tabulated quadrupole moment Q (Stone, IAEA, INDC(NDS)-0833, 2021, and for Bi arXiv:2503.19488). A site's number counts its element's sites in the structure's order. The gradients are calculated with harder PAW data than usual, which can change the gradients at elements other than Bi by about a tenth.", "Spin–orbit coupling is left out, which can move the gradients at and beside Bi. In our tests it moved some heavy elements' by next to nothing, and Bi's in Bi₂Se₃ by over half.", "The remaining notes are on the crystal's structure and ground state.", "With spin–orbit coupling a gap in r²SCAN is usually too narrow, so it needn't be nearer the real one than the gap without."], "caution": "Some of these results are doubtful; see the notes after them.", "structure": {"cell": {"a": 6.757, "b": 4.131, "c": 7.803, "beta": 104.6}, "sites": [["Ca", "2e", 0.1619, 0.25, 0.4187], ["Bi", "2e", 0.1665, 0.25, 0.9055], ["O", "2e", 0.9761, 0.25, 0.1004], ["O", "2e", 0.9899, 0.25, 0.6432], ["Br", "2e", 0.5558, 0.25, 0.3074]], "relaxed_in": "r²SCAN", "starting_structure": "a calculated one, made by putting other elements into a structure from the Materials Project or the Crystallography Open Database and relaxing it with the learned potential PET-OMat"}, "values": {"sites": {"Ca": {"Vzz_1e21_V_per_m2": 2.74, "asymmetry": 0.94, "isotope": "43Ca", "quadrupole_coupling_size_MHz": 2.71, "highest_NQR_line_MHz": 0.525}, "Bi": {"Vzz_1e21_V_per_m2": -53.1, "asymmetry": 0.41, "Vzz_axis": "at 29° to its shortest bond (to O)", "isotope": "209Bi", "quadrupole_coupling_size_MHz": 542, "highest_NQR_line_MHz": 89.0}, "O1": {"Vzz_1e21_V_per_m2": -4.76, "asymmetry": 0.12, "isotope": "17O", "quadrupole_coupling_size_MHz": 2.95, "highest_NQR_line_MHz": 0.881}, "O2": {"Vzz_1e21_V_per_m2": 6.73, "asymmetry": 0.32, "isotope": "17O", "quadrupole_coupling_size_MHz": 4.17, "highest_NQR_line_MHz": 1.23}, "Br": {"Vzz_1e21_V_per_m2": 2.74, "asymmetry": 0.18, "isotope": "79Br", "quadrupole_coupling_size_MHz": 20.5, "highest_NQR_line_MHz": 10.3}}}, "ground_state": {"method": "r²SCAN", "program": "dft", "energy_above_hull_meV_per_atom": 0, "magnetic_order": "none"}, "notes_on_the_results": {"notes": ["By Löwdin's projections, Bi's p orbital along the axis of Vzz holds 0.71 electrons, and the two across it 0.54 each on average. These counts move charge from anions to cations, so they compare only between sites with like neighbours, and to about 0.03 electron. In our tests an imbalance of under 0.2 electron followed the gradient poorly.", "Where the asymmetry is near 1, Vzz's sign and axis say little.", "The remaining notes are on the crystal's structure and ground state.", "Without spin–orbit coupling, a wide gap in r²SCAN of an oxide of Bi is typically within about 10% of the measured edge of absorption."]}, "run_times": {"this_property": ["r²SCAN single point with electric field gradients (10 atoms, 180 k-points, 800 eV cutoff): 54 s on 4 vCPUs (Intel Xeon).", "r²SCAN single point (10 atoms, 180 k-points): 25 s on 4 vCPUs (Intel Xeon).", "Together these used 5.3 vCPU-minutes."]}}